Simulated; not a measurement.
{"formula": "La2Mo2O9", "space_group": "P1", "property": "Seebeck coefficient against doping and temperature", "of": {"carriers": "holes"}, "method": {"name": "Boltzmann equation at a constant relaxation time, on HSE06's bands with spin–orbit coupling, as our own script fitted them to its levels and r²SCAN's", "program": "The DFT code and BoltzTraP2 26.3.1", "known_error": "In our only tests with gaps over 1 eV in r²SCAN, on three oxides and TiCoSb, whose gaps reach 2.2 eV, it fell short of all 14 measured coefficients, typically by a third."}, "notes": ["BoltzTraP2 interpolated the bands from 129 k-points that symmetry leaves distinct, and misses further points near the edges by about 2 meV.", "Each mass is that of one parabolic band with as many holes and the same conductivity or Seebeck coefficient.", "The values without an axis are for grains of all orientations side by side. In so low a symmetry the axes are the conductivity's principal ones, which are found anew at each doping and temperature.", "While one sign of carrier conducts, the coefficient depends on how the relaxation time changes with energy, and not on its length. The second set of values has scattering in proportion to the density of states, which in doped crystals missed measurements by more, nearly always falling short, and sometimes had the wrong sign.", "Doping only moves the Fermi level in the static crystal's bands, which is crude at 10²¹ per cm³. Phonon drag and polarons are left out, and whether the crystal can be so doped or so heated isn't calculated.", "The remaining notes are on the crystal's structure and ground state.", "In a wide-gap oxide of Ti, V, Nb, Ta, Mo or W, the gap in r²SCAN is typically 0 to 15% below the measured edge of absorption, by our tests."], "caution": "Some of these results are doubtful; see the notes after them.", "values": {"net_doping_per_cm3": [1e+18, 1e+19, 1e+20, 1e+21], "seebeck_coefficient_microvolt_per_K": {"300 K": [743, 545, 347, 152], "600 K": [794, 596, 397, 198], "900 K": [821, 622, 424, 224]}, "seebeck_coefficient_with_scattering_by_density_of_states_microvolt_per_K": {"300 K": [707, 509, 312, 130], "600 K": [778, 579, 381, 185], "900 K": [809, 610, 412, 213]}, "seebeck_coefficient_by_axis_microvolt_per_K": {"best conducting": {"300 K": [737, 538, 340, 144], "600 K": [788, 590, 391, 192], "900 K": [815, 616, 418, 218]}, "second": {"300 K": [736, 537, 340, 147], "600 K": [788, 590, 391, 195], "900 K": [829, 631, 433, 242]}, "third": {"300 K": [805, 607, 408, 208], "600 K": [832, 634, 434, 229], "900 K": [836, 638, 438, 228]}}, "conductivity_over_relaxation_time_1e18_per_ohm_m_s": {"300 K": [0.004, 0.04, 0.4, 3.6], "600 K": [0.0028, 0.028, 0.28, 2.5], "900 K": [0.0021, 0.021, 0.2, 1.9]}, "conductivity_over_relaxation_time_by_axis_1e18_per_ohm_m_s": {"best conducting": {"300 K": [0.0086, 0.086, 0.85, 7.4], "600 K": [0.0056, 0.056, 0.56, 5.1], "900 K": [0.004, 0.04, 0.4, 3.7]}, "second": {"300 K": [0.0024, 0.024, 0.23, 2.0], "600 K": [0.0016, 0.016, 0.15, 1.4], "900 K": [0.0011, 0.011, 0.11, 1.1]}, "third": {"300 K": [0.0011, 0.011, 0.12, 1.3], "600 K": [0.0012, 0.012, 0.12, 1.2], "900 K": [0.001, 0.01, 0.1, 0.94]}}, "fermi_level_below_the_valence_band_top_eV": {"300 K": [-0.17, -0.11, -0.05, 0.02], "600 K": [-0.39, -0.27, -0.15, -0.02], "900 K": [-0.62, -0.45, -0.27, -0.08]}, "conductivity_mass_in_electron_masses": {"300 K": [7.0, 7.0, 7.1, 7.9], "600 K": [10, 10, 10, 11], "900 K": [14, 14, 14, 15]}, "seebeck_mass_in_electron_masses": {"300 K": [6.9, 6.9, 6.9, 6.2], "600 K": [5.1, 5.1, 5.1, 4.7], "900 K": [4.2, 4.2, 4.2, 3.9]}, "highest_power_factor_over_relaxation_time_1e10_W_per_m_K2_s": {"300 K": 8.6, "600 K": 10, "900 K": 9.6}, "doping_at_that_power_factor_per_cm3": {"300 K": 7e+20, "600 K": 1e+21, "900 K": 1e+21}, "seebeck_coefficient_at_that_power_factor_microvolt_per_K": {"300 K": 181, "600 K": 198, "900 K": 224}, "gap_of_these_bands_eV": 4.46}, "structure": {"cell": {"a": 7.177, "b": 7.218, "c": 7.234, "alpha": 92.16, "beta": 91.44, "gamma": 90.25}, "sites": [["La", "1a", 0, 0, 0], ["La", "1a", 0.1788, 0.3116, 0.5004], ["La", "1a", 0.5089, 0.7889, 0.7454], ["La", "1a", 0.7367, 0.5184, 0.1749], ["Mo", "1a", 0.1838, 0.4555, 0.9768], ["Mo", "1a", 0.54, 0.9807, 0.1941], ["Mo", "1a", 0.6447, 0.3268, 0.638], ["Mo", "1a", 0.986, 0.8391, 0.5221], ["O", "1a", 0.0073, 0.9789, 0.3311], ["O", "1a", 0.0354, 0.6508, 0.0186], ["O", "1a", 0.057, 0.3222, 0.1623], ["O", "1a", 0.1034, 0.249, 0.8216], ["O", "1a", 0.1936, 0.8891, 0.6456], ["O", "1a", 0.2786, 0.5353, 0.7508], ["O", "1a", 0.3507, 0.9228, 0.0248], ["O", "1a", 0.3937, 0.1151, 0.3419], ["O", "1a", 0.3989, 0.4774, 0.0993], ["O", "1a", 0.5012, 0.1459, 0.7082], ["O", "1a", 0.5233, 0.4684, 0.4791], ["O", "1a", 0.6243, 0.8214, 0.3707], ["O", "1a", 0.6901, 0.8085, 0.0246], ["O", "1a", 0.6962, 0.1609, 0.1262], ["O", "1a", 0.7061, 0.4787, 0.8285], ["O", "1a", 0.8261, 0.9038, 0.697], ["O", "1a", 0.8424, 0.2508, 0.5217], ["O", "1a", 0.974, 0.6017, 0.4476]], "relaxed_in": "r²SCAN", "starting_structure": "a calculated one from the Alexandria database"}, "ground_state": {"method": "r²SCAN", "program": "dft", "energy_above_hull_meV_per_atom": 22, "magnetic_order": "none"}, "notes_on_the_results": {"notes": ["The holes are so heavy that they may hop rather than move in bands, which the calculation assumes.", "The bands are r²SCAN's, corrected by a fit to HSE06's own levels at 37 k-points. Near the edges the fit misses a point that is left out of it by about 3 meV, on average.", "The bands have a gap of 4.46 eV, against a gap of 3.41 eV in r²SCAN with spin–orbit coupling. HSE06 places f bands only roughly, so these results would be unreliable if the narrow f bands of La lay near a band edge, which this calculation doesn't tell.", "Within 0.3 eV of their top, the valence bands have maxima at the zone-boundary point k = (0, 0.5, 0) (one valley), at Γ (one valley, 0.03 eV lower), at Γ (one valley, 0.16 eV lower), at the zone-boundary point k = (0, 0.5, 0) (one valley, in one spin–orbit branch, 0.20 eV lower) and further off at other points. Here k is in the reciprocal axes of the conventional cell. Valleys with a barrier of under 15 meV between them count as one. Where the coupling parts the spins, a valley that is named for a point may lie beside it.", "The highest power factor is sought among the dopings of 10¹⁷ to 10²¹ per cm³ that give the coefficient the carriers' own sign, and leave the Fermi level within 0.5 eV of the gap. At 600 and 900 K it is still rising at one of those limits.", "The remaining notes are on the crystal's structure and ground state.", "Another structure of this formula, one built by analogy in space group P-1, lies 22 meV per atom below the crystal."]}, "run_times": {"this_property": ["r²SCAN+SOC single point with band energies, 5 runs (26 atoms, 36 k-points): from 27 s (bands at 11 k-points) to 61 s (bands at 7 k-points) on 16 vCPUs, summing to 4.3 min.", "Gaussian-process model of a hybrid's correction to the bands, 3 runs: 1 to 2 s each on 4 vCPUs (AMD EPYC), summing to 4 s.", "HSE06+SOC single point with band energies, 4 runs (26 atoms, 12 k-points, light settings): from 2.1 min (bands at 6 k-points) to 4.5 min (bands at 9 k-points) on 32 vCPUs (Intel Xeon), summing to 15 min.", "BoltzTraP2, band interpolation and Boltzmann transport (26 atoms, 46 bands, 129 irreducible k-points): 6 s on 4 vCPUs (AMD EPYC).", "BoltzTraP2, band interpolation and search for valleys (26 atoms, 46 bands, 129 irreducible k-points): 2 s on 4 vCPUs (AMD EPYC).", "Together these used 8.9 vCPU-hours."]}}